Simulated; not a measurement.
{"title": "The residual resistivity of TiAl (L10) with vacancies on sites of Al, 11.8 for each 100 of all its sites, which is 24% of its Al sites", "composition, at.%": {"Ti": 56.7, "Al": 43.3}, "the perfect crystal": "TiAl (L10), P4/mmm (123)", "series": ["The residual resistivity of TiAl (L10) with vacancies on sites of Al", "The residual resistivity of TiAl (L10) with defects, about 12 for each 100 of all the crystal's sites", "The residual resistivity of aluminides with vacancies on sites of Al, about 12 for each 100 of all the crystal's sites"], "method": "The Kubo–Greenwood formula, summed by our own script on the levels and velocities of plane-wave PAW DFT in VASP 6.6.1, in r²SCAN, PBEsol and LDA, all on structures that PBEsol relaxed at 400 eV on 2×2×2 k-points. Each method has one self-consistent run on each cell, on 8 other inequivalent k-points, at 400 eV, with a Gaussian smearing of 0.1 eV and the PBE PAW datasets Al and Ti_pv. The runs have no spin, and no moments were tried. A periodic cell conducts perfectly by itself, so each one's conductivity, as a mean over directions, was summed with an added scattering rate η of 0.1 to 0.5 eV (a Lorentzian's half width), and fitted to 1/(ρ + aη) + cη. The result is the cells' mean ρ, and the extrapolation is our own. The atoms are at rest, so it leaves out phonons, as well as grain boundaries, surfaces, spin–orbit coupling and localisation beyond the cell.", "structures found by": "Three supercells of different shapes each had 102 Ti and 102 Al sites. In each, 24 random Al atoms were taken out. Each cell was shaken and relaxed on the learned potential PET-MAD, and PBEsol then relaxed its atoms and its cell. The disorder is frozen in, and wasn't annealed. We didn't calculate whether the crystal would hold so much, or would hold it in this form, so a real film may instead have other defects, clusters or a second phase.", "our tests": "We compared about 680 of our results with about 3 defects for each 100 sites, in PBEsol, with the dilute limit by another method and program, which they needn't match exactly. In hosts with ample carriers, about 530 defects with no spin gave a median of 0.99 times that limit, with four fifths between 0.78 and 1.22 times, and all between 0.3 and 2.5. Another 70 weak scatterers, whose limit is under 5 µΩ·cm, gave 0.8 to 2.3 times, and 34 that were run with spin 0.2 to 1.9. In semimetals and other hosts with few carriers, 46 gave 0.1 to 3.3 times. That leaves out the cases that we call unresolved and ten whose guests lay in another place, and no larger amount was compared. The functionals share these errors, so their spread is no bound on them.", "lab check": "This method narrowly passed its lab check on crystals. r²SCAN (or PBEsol, for three with moments) was off by a factor of 1.32 on average, where our limit for passing is 1.35, against the measured residual resistivities of 21 crystals with 2 to 26% of vacancies or solutes. It gave 0.6 to 1.3 times the measured value, but 3.5 times for one nitride whose perfect crystal is unstable. It put in the right order all ten pairs that differ only in amount, and whose measured values differ by over 20%. None had interstitials or exchanged atoms, and none was of NiAl, TiN, Ru, Mo, Rh or Ir.", "doubts": ["These cells have no spin, though r²SCAN gives their host or guest moments in some of our other runs. So r²SCAN's value may not be for its own lowest state.", "Some of these results are doubtful; see the notes after them."], "results": {"r²SCAN": {"the residual resistivity, in µΩ·cm": 199, "the same from each cell alone, µΩ·cm": [202, 204, 192], "the same from η of 0.2 to 0.6 eV, µΩ·cm": 198, "states at the Fermi level, per eV and atom": 0.86, "the perfect crystal's states there": 0.75}, "PBEsol": {"the residual resistivity, in µΩ·cm": 188, "the same from each cell alone, µΩ·cm": [191, 193, 181], "the same from η of 0.2 to 0.6 eV, µΩ·cm": 187, "states at the Fermi level, per eV and atom": 0.96, "the perfect crystal's states there": 0.89}, "LDA": {"the residual resistivity, in µΩ·cm": 186, "the same from each cell alone, µΩ·cm": [189, 191, 179], "the same from η of 0.2 to 0.6 eV, µΩ·cm": 185, "states at the Fermi level, per eV and atom": 0.98, "the perfect crystal's states there": 0.91}}, "the methods' range, as % of their mean": 7, "the resistivity over the number of defects for each 100 of all the sites, µΩ·cm": {"r²SCAN": 17, "PBEsol": 16, "LDA": 16}, "the relaxed cells, in PBEsol": {"density, g/cm³": 3.92, "the perfect crystal's density, g/cm³": 3.94, "swelling over the perfect crystal with as many sites, % by volume (unsure by 0.5 points or more)": -8.1, "the largest principal strain of any cell against the perfect crystal, at equal volumes, % (unsure by up to 2 points)": 22.8, "rms move of the atoms from their sites, Å": 0.84, "shortest and typical distance from an atom of the first element to the nearest of the second, Å": {"Al–Al": [2.49, 2.69], "Al–Ti": [2.47, 2.68], "Ti–Ti": [2.32, 2.7]}}, "the first cell": {"vectors, Å": [[0.494, 12.32, -6.434], [-14.619, -3.428, -2.853], [-5.953, 9.066, 9.764]], "atoms, Å": [["Al", -17.09, 14.79, -2.62], ["Al", -17.38, 5.8, 0.38], ["Al", -17.63, 6.2, 3.13], ["Al", -17.67, 17.5, 0.83], ["Al", -17.65, 8.94, 3.62], ["Al", -17.44, 11.97, -2.8], ["Al", -17.3, 11.63, 3.5], ["Al", -17.23, 15.04, 0.2], ["Al", -13.78, 12.02, -5.64], ["Al", -14.41, 2.82, -2.79], ["Al", -14.14, 2.35, 1.03], ["Al", -14.19, 14.8, -2.68], ["Al", -14.62, 5.97, -6.45], ["Al", -14.16, 5.64, -2.4], ["Al", -14.68, 6.07, 0.53], ["Al", -15.0, 6.25, 3.1], ["Al", -14.11, 8.7, -6.39], ["Al", -13.68, 8.72, -2.24], ["Al", -14.22, 8.73, 0.46], ["Al", -14.88, 9.0, 3.1], ["Al", -14.37, 8.55, 7.17], ["Al", -13.95, 11.99, -2.73], ["Al", -13.63, 11.35, -0.01], ["Al", -14.41, 11.7, 3.38], ["Al", -14.48, 15.23, 0.03], ["Al", -14.24, 14.73, 3.83], ["Al", -12.05, 0.16, -3.39], ["Al", -11.04, 11.66, -6.02], ["Al", -11.73, 2.77, -3.04], ["Al", -11.4, 15.36, -2.51], ["Al", -11.43, 5.62, -2.76], ["Al", -10.73, 4.81, 1.12], ["Al", -10.91, 5.49, 3.88], ["Al", -11.85, 6.02, 6.55], ["Al", -11.33, 9.04, -6.39], ["Al", -10.98, 8.25, -2.43], ["Al", -11.77, 8.7, 6.91], ["Al", -11.04, 11.69, 0.67], ["Al", -11.58, 12.22, 3.3], ["Al", -11.7, 14.93, 3.76], ["Al", -6.58, 0.13, -0.28], ["Al", -8.78, 2.65, 0.42], ["Al", -8.58, 5.93, -3.28], ["Al", -8.06, 5.05, 1.44], ["Al", -9.24, 6.44, 6.19], ["Al", -8.63, 10.39, -6.65], ["Al", -9.04, 9.11, 6.7], ["Al", -8.36, 11.1, -2.05], ["Al", -8.27, 11.68, 0.55], ["Al", -8.97, 12.64, 3.08], ["Al", -8.54, 11.89, 7.18], ["Al", -7.98, 14.26, 1.0], ["Al", -8.84, 15.21, 3.51], ["Al", -6.07, 3.0, 0.12], ["Al", -5.95, 6.46, -3.4], ["Al", -5.33, 5.61, 0.66], ["Al", -6.27, 6.38, 3.06], ["Al", -6.47, 6.44, 6.11], ["Al", -6.07, 9.69, -6.98], ["Al", -5.62, 9.25, -2.98], ["Al", -6.32, 9.34, 6.55], ["Al", -5.63, 11.86, -2.52], ["Al", -5.53, 12.51, 0.04], ["Al", -5.91, 12.0, 6.69], ["Al", -5.59, 15.19, 0.17], ["Al", -6.07, 15.28, 3.07], ["Al", -5.24, 18.92, 3.66], ["Al", -2.75, 0.81, -0.52], ["Al", -3.36, 3.36, 2.97], ["Al", -2.92, 6.7, -3.52], ["Al", -2.74, 6.22, 0.33], ["Al", -3.35, 6.06, 2.95], ["Al", -2.77, 9.36, -3.3], ["Al", -2.5, 8.9, 0.49], ["Al", -2.75, 12.22, -2.97], ["Al", -2.88, 12.66, -0.14], ["Al", -0.2, 0.22, -0.15], ["Al", -6.15, 15.81, 5.94], ["Ti", -16.47, 4.75, 5.09], ["Ti", -17.03, 8.44, 0.97], ["Ti", -16.02, 7.5, 5.19], ["Ti", -10.84, -1.69, -2.12], ["Ti", -16.01, 10.89, 1.22], ["Ti", -15.61, 10.39, 5.6], ["Ti", -15.83, 12.9, -0.73], ["Ti", -16.01, 13.63, 2.11], ["Ti", -9.99, 4.13, -4.61], ["Ti", -15.41, 16.56, 2.26], ["Ti", -12.97, 1.23, -1.11], ["Ti", -11.77, 13.11, -3.86], ["Ti", -12.63, 4.0, -0.69], ["Ti", -13.19, 4.53, 2.11], ["Ti", -13.58, 4.76, 4.91], ["Ti", -12.93, 7.23, -4.38], ["Ti", -12.23, 6.8, -0.39], ["Ti", -12.42, 7.2, 2.29], ["Ti", -13.32, 7.5, 4.83], ["Ti", -14.15, 18.14, 0.57], ["Ti", -12.57, 10.04, -4.27], ["Ti", -11.46, 10.98, -1.98], ["Ti", -12.38, 9.86, 2.13], ["Ti", -12.93, 10.13, 4.96], ["Ti", -7.63, 2.06, -2.13], ["Ti", -12.41, 13.62, -0.83], ["Ti", -13.28, 13.47, 1.69], ["Ti", -6.97, 3.81, -4.14], ["Ti", -12.5, 16.23, 1.57], ["Ti", -7.57, 8.16, -5.16], ["Ti", -10.18, 1.03, -1.28], ["Ti", -9.1, 12.67, -4.26], ["Ti", -9.67, 3.84, -1.75], ["Ti", -9.41, 3.03, 3.06], ["Ti", -9.67, 16.0, -0.55], ["Ti", -10.28, 7.11, -4.88], ["Ti", -9.46, 6.49, -0.69], ["Ti", -9.57, 7.29, 2.13], ["Ti", -10.7, 8.23, 4.43], ["Ti", -9.55, 19.87, 2.4], ["Ti", -9.75, 9.92, -4.15], ["Ti", -9.66, 9.27, -0.14], ["Ti", -9.61, 10.02, 2.59], ["Ti", -10.42, 10.9, 5.23], ["Ti", -4.91, 1.88, -1.85], ["Ti", -9.95, 13.27, -1.5], ["Ti", -10.62, 14.27, 1.37], ["Ti", -10.05, 13.52, 5.38], ["Ti", -9.86, 17.14, 1.99], ["Ti", -4.58, 8.18, -5.19], ["Ti", -6.68, 13.64, -4.23], ["Ti", -7.16, 4.98, -1.36], ["Ti", -6.03, 3.59, 2.7], ["Ti", -7.8, 4.59, 4.52], ["Ti", -8.08, 8.33, -2.29], ["Ti", -7.37, 7.62, 0.57], ["Ti", -7.86, 8.2, 4.37], ["Ti", -7.05, 19.65, 1.88], ["Ti", -7.16, 10.83, -4.51], ["Ti", -6.28, 9.79, -0.38], ["Ti", -6.85, 9.75, 2.35], ["Ti", -7.75, 10.86, 4.7], ["Ti", -14.97, -0.26, -3.22], ["Ti", -7.34, 13.91, -1.62], ["Ti", -6.32, 12.44, 2.68], ["Ti", -7.32, 13.57, 5.08], ["Ti", -1.57, 5.13, -1.82], ["Ti", -7.38, 16.92, 1.19], ["Ti", -7.65, 17.54, 3.98], ["Ti", -1.66, 11.15, -5.2], ["Ti", -4.51, 1.25, 1.47], ["Ti", -4.44, 4.73, -1.77], ["Ti", -3.27, 3.39, 0.18], ["Ti", -4.81, 4.73, 4.91], ["Ti", -4.52, 7.6, -1.24], ["Ti", -4.79, 8.18, 1.58], ["Ti", -4.59, 7.8, 4.72], ["Ti", -19.23, 4.27, 4.89], ["Ti", -4.46, 10.92, -4.81], ["Ti", -3.85, 10.43, -1.08], ["Ti", -4.15, 10.99, 1.76], ["Ti", -5.01, 10.69, 4.39], ["Ti", -18.82, 7.01, 5.38], ["Ti", -4.43, 14.17, -1.99], ["Ti", -18.24, 10.65, -0.57], ["Ti", -19.18, 10.18, 1.83], ["Ti", -13.47, 1.72, -5.02], ["Ti", -4.64, 17.19, 1.62], ["Ti", -18.59, 13.06, 1.59], ["Ti", -11.93, 6.39, -6.87], ["Ti", -1.61, 1.74, 1.81], ["Ti", -15.76, 1.09, -1.0], ["Ti", -16.34, 1.07, 1.92], ["Ti", -1.22, 7.9, -1.56], ["Ti", -15.6, 3.9, -0.67], ["Ti", -16.18, 4.03, 2.08], ["Ti", -15.63, 7.39, -4.23], ["Ti", -15.94, 7.59, -1.37], ["Ti", -15.55, 10.37, -4.45], ["Ti", -15.66, 10.32, -1.43], ["Ti", -13.41, -1.48, -1.48], ["Ti", -12.92, 4.54, -4.9]]}, "notes_on_the_results": {"doubts": ["In the relaxation up to 47% of a cell's atoms on sites moved by over 0.6 Å, so the lattice has partly rebuilt itself, and the name says only how it began.", "A cell changed its shape by 23%, which a film's surroundings might not allow."]}, "run_times": ["relaxations with the learned potential PET-MAD, and not DFT, 4 runs (180 to 204 atoms): 51 to 501 s each on 4 vCPUs (AMD EPYC).", "PBEsol relaxation, in VASP, 6 runs (180 to 204 atoms): 666 to 6,224 s each on 32 vCPUs (AMD EPYC).", "r²SCAN single point with optical matrix elements, in VASP, 6 runs (180 to 204 atoms): 2,502 to 5,500 s each on 32 vCPUs (AMD EPYC, Intel Xeon).", "PBEsol single point with optical matrix elements, in VASP, 6 runs (180 to 204 atoms): 1,374 to 2,764 s each on 32 vCPUs (AMD EPYC, Intel Xeon).", "LDA single point with optical matrix elements, in VASP, 6 runs (180 to 204 atoms): 1,421 to 3,550 s each on 32 vCPUs (AMD EPYC, Intel Xeon)."]}